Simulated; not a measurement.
{"formula": "NiSn(PO4)2", "space_group": "P2_1/m", "property": "band gap", "method": {"name": "HSE06, without phonons or spin–orbit coupling, but for the values that name the coupling", "program": "dft", "known_error": "In our tests on 44 magnetic insulators of 3d metals, HSE06 missed the measured gap, mostly an edge of absorption, by 0.7 eV on average, and was usually too wide."}, "notes": ["Whether the gap is direct is judged in the zone of the magnetic cell, which is twice as large as the crystal's primitive cell and folds its bands.", "Excitations within a partly filled d shell can absorb light far below this gap.", "That is with the moments along c, and is only an estimate, since a magnet's band edges may be other states in the two methods.", "The remaining notes are on the crystal's structure and ground state.", "r²SCAN+U can choose the wrong magnetic order, or give one to a crystal that really has none."], "structure": {"cell": {"a": 4.856, "b": 5.828, "c": 9.839, "beta": 90.27}, "sites": [["Ni", "2e", 0.0725, 0.25, 0.2253], ["Sn", "2e", 0.4385, 0.25, 0.7258], ["P", "2e", 0.6142, 0.25, 0.4097], ["P", "2e", 0.8739, 0.25, 0.9144], ["O", "2e", 0.1822, 0.25, 0.8834], ["O", "2e", 0.309, 0.25, 0.3888], ["O", "2e", 0.6865, 0.25, 0.5618], ["O", "2e", 0.8291, 0.25, 0.0643], ["O", "4f", 0.2372, 0.5424, 0.6607], ["O", "4f", 0.2764, 0.5466, 0.1621]], "relaxed_in": "r²SCAN+U (U = 2.4 eV on Ni)", "starting_structure": "a calculated one from the Materials Project"}, "values": {"band_gap_eV": 4.57, "gap_type": "indirect", "least_direct_gap_eV": 4.62, "band_gap_with_spin_orbit_eV": 4.57, "sizes_of_the_largest_moments_within_atomic_spheres_μB": {"Ni": 1.73}}, "ground_state": {"method": "r²SCAN+U", "program": "dft", "energy_above_hull_meV_per_atom": 33, "band_gap_eV": 3.5, "band_gap_with_spin_orbit_eV": 3.5, "magnetic_order": "antiferromagnetic"}, "notes_on_the_results": {"notes": ["Spin–orbit coupling doesn't change the gap in r²SCAN+U on this structure, and so is taken not to change HSE06's."]}, "run_times": {"this_property": ["HSE06 single point with band energies (48 atoms, 8 k-points, bands at 4 k-points, spin-polarised): 82 s on 16 vCPUs (AMD EPYC)."]}}